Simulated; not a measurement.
{"formula": "LaAlH6", "space_group": "R-3m", "property": "phonon spectrum", "method": {"name": "harmonic phonons by finite displacements in r²SCAN", "program": "Our DFT code for the forces and phonopy 4.13 for the interpolation, with our own scripts for the force constants and sums", "known_error": "In our tests of r²SCAN, 11 of 136 crystals with a measured structure had an imaginary mode, and in 7 crystals whose lowest mode was at 20i to 73i cm⁻¹, VASP's lay within 9 cm⁻¹ of it."}, "notes": ["The force constants are from frozen waves at 13 distinct wavevectors, on a superlattice that is at least 17 Å across.", "The LO–TO splitting is from Born charges and ε∞ found by perturbation theory in our DFT code with r²SCAN.", "The zone's boundary is listed only where a wave doubles the cell.", "The dispersion's lines are in the reciprocal axes of the conventional cell, and run from Γ up to the wave that doubles the primitive cell. A point with * is interpolated, which is least sure for the lowest branches, and can make a real mode imaginary. At ζ = 0 the longitudinal modes have their shift for that direction.", "A negative frequency is an imaginary one.", "Wavevectors q are in the reciprocal axes of the conventional cell. After ≡ comes the shortest equivalent one.", "The remaining notes are on the crystal's structure and ground state.", "The gap in r²SCAN is typically 20 to 30% too narrow, by our tests."], "caution": "Some of these results are doubtful; see the notes after them.", "values": {"has_imaginary_modes": true, "most_imaginary_frequency_cm-1": -143, "most_imaginary_at": "Γ", "highest_frequency_cm-1": 1687, "optical_frequencies_at_gamma_cm-1": [-143, 204, 204, 298, 682, 682, 772, 772, 772, 772, 892, 892, 984, 984, 1078, 1405, 1405, 1428, 1428, 1527, 1685], "frequencies_at_zone_boundary_cm-1": {"q = (1/2, 0, 1/2)": [78, 102, 159, 205, 238, 317, 384, 614, 634, 655, 735, 819, 916, 940, 967, 998, 1008, 1086, 1332, 1367, 1485, 1503, 1599, 1675], "q = (0, 1/2, 1)": [81, 109, 113, 201, 244, 300, 514, 604, 625, 740, 745, 808, 878, 925, 928, 934, 975, 1119, 1360, 1416, 1461, 1480, 1547, 1685], "q = (0, 0, 3/2) ≡ (0, 1, 1/2)": [136, 136, 152, 238, 238, 313, 466, 545, 545, 647, 849, 849, 914, 914, 954, 990, 990, 1030, 1402, 1402, 1434, 1434, 1578, 1677]}, "dispersion_cm-1": {"(ζ, 0, 0)": {"ζ = 0": [-143, 0, 0, 0, 204, 233, 298, 682, 772, 772, 772, 772, 789, 892, 984, 984, 1007, 1078, 1405, 1428, 1428, 1527, 1568, 1685], "ζ = 3/8*": [57, 75, 107, 190, 227, 305, 336, 655, 687, 723, 768, 791, 836, 907, 962, 988, 989, 1087, 1372, 1378, 1448, 1551, 1563, 1679], "ζ = 3/4": [90, 110, 120, 216, 237, 309, 424, 622, 641, 678, 810, 819, 858, 926, 934, 951, 978, 1118, 1354, 1370, 1469, 1476, 1585, 1679], "ζ = 9/8*": [94, 116, 116, 224, 237, 310, 394, 608, 630, 691, 820, 829, 857, 927, 928, 954, 971, 1130, 1355, 1362, 1467, 1469, 1587, 1680], "ζ = 3/2": [81, 109, 113, 201, 244, 300, 514, 604, 625, 740, 745, 808, 878, 925, 928, 934, 975, 1119, 1360, 1416, 1461, 1480, 1547, 1685]}, "(ζ, ζ, 0)": {"ζ = 0": [-143, 0, 0, 0, 204, 233, 298, 682, 772, 772, 772, 772, 789, 892, 984, 984, 1007, 1078, 1405, 1428, 1428, 1527, 1568, 1685], "ζ = 1/6*": [45, 59, 92, 172, 229, 270, 304, 667, 713, 742, 756, 786, 830, 900, 973, 979, 1003, 1084, 1369, 1419, 1426, 1550, 1564, 1679], "ζ = 1/4": [62, 80, 115, 190, 229, 303, 381, 631, 677, 740, 748, 790, 852, 908, 962, 977, 987, 1094, 1348, 1420, 1428, 1550, 1558, 1679], "ζ = 1/3*": [74, 95, 120, 195, 235, 300, 464, 607, 642, 734, 752, 793, 868, 913, 953, 961, 978, 1106, 1345, 1421, 1436, 1527, 1556, 1681], "ζ = 1/2": [81, 109, 113, 201, 244, 300, 514, 604, 625, 740, 745, 808, 878, 925, 928, 934, 975, 1119, 1360, 1416, 1461, 1480, 1547, 1685]}, "(0, 0, ζ)": {"ζ = 0": [-143, 0, 0, 0, 204, 204, 334, 682, 682, 772, 772, 772, 892, 892, 984, 984, 1078, 1165, 1405, 1405, 1428, 1428, 1576, 1685], "ζ = 3/8*": [51, 51, 105, 134, 218, 218, 318, 659, 659, 742, 742, 762, 939, 939, 974, 974, 1023, 1166, 1370, 1370, 1463, 1463, 1584, 1687], "ζ = 3/4": [95, 95, 129, 231, 231, 293, 321, 611, 611, 731, 813, 813, 885, 914, 914, 981, 981, 1156, 1345, 1345, 1475, 1475, 1590, 1683], "ζ = 9/8*": [105, 125, 125, 232, 232, 309, 411, 598, 598, 682, 839, 842, 842, 944, 944, 956, 956, 1115, 1365, 1365, 1462, 1462, 1587, 1679], "ζ = 3/2": [136, 136, 152, 238, 238, 313, 466, 545, 545, 647, 849, 849, 914, 914, 954, 990, 990, 1030, 1402, 1402, 1434, 1434, 1578, 1677]}}, "density_of_states": {"bin_width_cm-1": 100, "percent_of_modes": [5, 8, 8, 5, 2, 2, 9, 6, 6, 17, 4, 2, 0, 6, 8, 6, 4], "percent_imaginary": "<0.1"}, "mean_frequency_cm-1": null, "zero_point_energy_meV_per_atom": null, "vibrational_entropy_J_per_K_mol_atoms": null, "isochoric_heat_capacity_J_per_K_mol_atoms": null}, "structure": {"cell": {"a": 6.522, "c": 6.298}, "sites": [["La", "3a", 0, 0, 0], ["Al", "3b", 0, 0, 0.5], ["H", "18h", 0.1175, 0.8825, 0.6741]], "relaxed_in": "r²SCAN", "starting_structure": "a calculated one from the Materials Project"}, "ground_state": {"method": "r²SCAN", "program": "our DFT code", "energy_above_hull_meV_per_atom": 0, "magnetic_order": "none"}, "notes_on_the_results": {"notes": ["There are imaginary modes at 1 of the 13 wavevectors that were calculated. The lowest calculated mode is 143i cm⁻¹ at Γ. It has 100% of its kinetic energy on H, and moves the atoms mostly perpendicular to c. H moves furthest. So the crystal would distort at 0 K, unless zero-point motion prevents it. Heat can make such a structure stable, which harmonic phonons can't show.", "The optical frequencies at Γ are without the shift of the longitudinal modes, which takes none above the highest.", "The sums over the modes don't count as values, since they need every mode to be real. With every imaginary mode taken as a real one of the same size, the sums over the zone give a mean frequency of 824 cm⁻¹, a zero-point energy of 153.3 meV per atom, and at 298 K an entropy of 9.9 and a heat capacity of 10.3 J/(K·mol of atoms). The lowest gap in the spectrum runs from 1168 to 1332 cm⁻¹."]}, "run_times": {"this_property": ["Our DFT code, r²SCAN single point, 9 runs (8 atoms, 256 k-points): 6 to 12 s each on 4 vCPUs (AMD EPYC), summing to 93 s.", "Our DFT code, r²SCAN single point, 82 runs: from 7 s (16 atoms, 128 k-points) to 20 s (32 atoms, 64 k-points) on 16 vCPUs, summing to 16 min.", "Our DFT code, r²SCAN DFPT permittivity and Born charges with their ground state (8 atoms, 128 k-points, further k-points of its own for the field's response): 8 s on 4 vCPUs (AMD EPYC).", "phonopy, phonon spectrum and thermal properties from given force constants (8 atoms): 4 s on 4 vCPUs (AMD EPYC).", "phonopy, phonon density of states from given force constants (8 atoms): 3 s on 4 vCPUs (AMD EPYC).", "phonopy, phonon dispersion from given force constants (8 atoms): 3 s on 4 vCPUs (AMD EPYC).", "Together these used 4.5 vCPU-hours."]}}